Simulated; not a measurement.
{"property": "segregation of a dopant, solute or vacancy to a planar fault", "host": "Al", "host_structure": "fcc", "fault": "coherent twin boundary on (1 1 1)", "guest": "Pt on a site of Al", "series": ["Guests on sites of Al at the coherent twin boundary on (1 1 1) in fcc Al"], "definition": "A segregation energy is that of the cell with the guest at a site, less that with it at the reference, 9.2 Å from the fault's middle. A negative one means that the fault binds the guest.", "method": "r²SCAN in VASP 6.6.1, with plane waves and PAW, in a fixed periodic cell of 192 sites, in which the faults lie 18 Å apart and the guest 9.8 Å from its images. The learned potential PET-MAD, which knows no charge, relaxed 15 starts, with the guest or its neighbours pushed off each site. r²SCAN relaxed every atom, from each ideal site, with no shake to break a start's symmetry. It took the PAW files Al and Pt, and our own optimiser moved the atoms. Any Bader charges are critic2's, on VASP's grid, and any moments are within the PAW spheres. The plane waves had a cutoff of 350 eV, with Gaussian smearing of 0.2 eV, and energies are taken to zero width. It was relaxed on 4×4×1 k-points, and its energy is on 10×10×2. Each final structure was run with and without spin, on the coarser mesh, and the lower state kept. PBEsol and RPBE repeated the main sites as single points on r²SCAN's structures, at 350 and 350 eV. The structures were scaled by 1.007 for PBEsol and 1.018 for RPBE, which brings the pure host to that functional's own volume. There is no spin–orbit coupling, and no vibration or temperature. Neighbours are listed out to 3.44 Å, or to 1.22 times the nearest one's distance if that is more. The clean fault's and the perfect crystal's values are from smaller cells, with their own meshes and cutoffs.", "known_errors": "No segregation energy has been checked directly. The changes that they imply in an intrinsic fault's energy missed their check against four measured alloys of Cu and Ag, with 5 to 10% of solute: all fell, as measured, but the median error was 75% (8 mJ/m²), and the three of Cu fell too far. Wider or longer cells, or denser k-meshes, moved the energies of ten substitutional solutes in nonmagnetic elemental metals by 0.005 eV (5%) on average, and at most by 0.02. Larger cells weren't tried in compounds. A search with three times the starts and no symmetry changed one of 13 cases drawn at random, none of them an interstitial, by over 0.01 eV. That was Ni in TiN, by 0.06, which can leave its site in several directions. A metal's expansion is an estimate, corrected by the finer mesh's stress and a guessed stiffness, and can differ by 0.05 Å from its relaxed structure's. Any checks and tests that are quoted were made in another program, our DFT code, on like cells. On six nonmagnetic solutes in metals, the two programs' segregation energies differed on average by 0.005 eV (6%) in r²SCAN, and 0.006 (9%) in PBEsol and RPBE.", "segregation_energy_on_the_site_nearest_the_fault's_middle_eV": {"r2SCAN": -0.006, "PBEsol": 0.0, "RPBE": 0.001}, "agreement": "Every method is within 0.01 of zero.", "lowest_site_near_the_fault": {"height_ang": -4.62, "segregation_energy_eV": {"r2SCAN": -0.027, "PBEsol": -0.029, "RPBE": -0.028}}, "sites": [{"height_ang": 0.0, "segregation_energy_eV": {"r2SCAN": -0.006, "PBEsol": 0.0, "RPBE": 0.001}, "r2SCAN": {"without_the_guest": {"stacking": "hexagonal", "neighbours_ang": "6 Al at 2.821, 6 Al at 2.838"}, "neighbours_ang": "12 Al at 2.785", "move_off_the_site_ang": 0.0, "bader_charge_e": -3.3, "segregation_on_the_coarser_mesh_eV": -0.041}}, {"height_ang": -2.32, "segregation_energy_eV": {"r2SCAN": 0.124, "PBEsol": 0.111, "RPBE": 0.102}, "r2SCAN": {"without_the_guest": {"stacking": "cubic", "neighbours_ang": "9 Al at 2.820, 3 Al at 2.838"}, "neighbours_ang": "3 Al at 2.703, 6 Al at 2.779, 3 Al at 2.885", "move_off_the_site_ang": 0.11, "bader_charge_e": -3.3, "segregation_on_the_coarser_mesh_eV": 0.079}}, {"height_ang": -4.62, "segregation_energy_eV": {"r2SCAN": -0.027, "PBEsol": -0.029, "RPBE": -0.028}, "r2SCAN": {"without_the_guest": {"stacking": "cubic", "neighbours_ang": "9 Al at 2.820, 3 Al at 2.824"}, "neighbours_ang": "3 Al at 2.760, 6 Al at 2.781, 3 Al at 2.797", "move_off_the_site_ang": 0.03, "bader_charge_e": -3.3, "segregation_on_the_coarser_mesh_eV": -0.064}}, {"height_ang": -6.93, "segregation_energy_eV": {"r2SCAN": 0.004}, "r2SCAN": {"without_the_guest": {"stacking": "cubic", "neighbours_ang": "12 Al at 2.822"}, "neighbours_ang": "12 Al at 2.781", "move_off_the_site_ang": 0.0, "bader_charge_e": -3.3, "segregation_on_the_coarser_mesh_eV": -0.007}}, {"height_ang": -9.24, "role": "the reference", "stands_at_eV": 0.0, "r2SCAN": {"without_the_guest": {"stacking": "cubic", "neighbours_ang": "12 Al at 2.821"}, "neighbours_ang": "12 Al at 2.781", "move_off_the_site_ang": 0.0, "bader_charge_e": -3.3}}], "change_in_the_fault's_energy_for_each_percent_of_those_sites_mJ_per_m2": {"about": "It's an estimate for dilute guests spread at random, with no segregation. One part sums the energies on the 5 atomic planes of Al nearest the fault, and is uncertain by about 0.6, from the reference alone. The other is from the clean fault's energies in our DFT code under biaxial strains of ±2%, as each per cent changes the lattice by −0.095%, taken as alike along all axes.", "r2SCAN": 4.3, "its_parts": {"from_the_sites": 4.4, "from_the_lattice": -0.1}}, "relaxation_volume_at_the_reference_from_the_cell's_pressure_r2SCAN_ang3": -4.5, "clean_fault_r2SCAN": {"energy_mJ_per_m2": 64.7, "expansion_along_the_normal_ang": 0.02, "volume_for_each_site_ang3": 15.91}, "perfect_crystal_r2SCAN": {"space_group": "Fm-3m (225)", "unstrained_cell_to_which_the_indices_refer": {"a_ang": 3.989, "b_ang": 3.989, "c_ang": 3.989, "alpha": 90.0, "beta": 90.0, "gamma": 90.0}, "bulk_modulus_at_fixed_shape_and_sites_GPa": 93}, "structures_r2SCAN": {"about": "The atoms are those nearest the guest, in Å from it, with z along the fault's normal.", "cell_ang": [[8.462, -4.885, 0.0], [0.0, 9.771, 0.0], [0.0, 0.0, 36.941]], "at_a_height_of_0.0_ang": ["Pt 0.000 0.000 0.000", "Al 1.378 2.419 0.000", "Al 2.784 -0.016 0.000", "Al -1.406 -2.403 0.000", "Al 1.406 -2.403 0.000", "Al -2.784 -0.016 0.000", "Al -1.378 2.419 0.000", "Al -1.392 0.804 -2.277", "Al -1.392 0.804 2.277", "Al 0.000 -1.607 -2.277", "Al 0.000 -1.607 2.277", "Al 1.392 0.804 -2.277", "Al 1.392 0.804 2.277", "Al -2.842 -1.641 -2.320", "Al -2.842 -1.641 2.320", "Al 2.842 -1.641 -2.320", "Al 2.842 -1.641 2.320", "Al 0.000 3.281 -2.320", "Al 0.000 3.281 2.320", "Al 4.210 0.805 -2.301", "Al 4.210 0.805 2.301", "Al -2.802 3.243 -2.301", "Al -2.802 3.243 2.301", "Al -1.408 -4.048 -2.301", "Al -1.408 -4.048 2.301", "Al 1.408 -4.048 -2.301", "Al 1.408 -4.048 2.301", "Al 2.802 3.243 -2.301", "Al 2.802 3.243 2.301", "Al -4.210 0.805 -2.301"], "at_the_reference": ["Pt 0.000 0.000 0.000", "Al 1.391 0.803 -2.268", "Al -1.391 -0.803 2.268", "Al 1.391 -0.803 2.268", "Al 0.000 -1.607 -2.268", "Al 0.000 1.607 2.268", "Al -1.391 0.803 -2.268", "Al 1.392 2.410 0.000", "Al 2.783 0.000 0.000", "Al -1.392 -2.410 0.000", "Al 1.392 -2.410 0.000", "Al -2.783 0.000 0.000", "Al -1.392 2.410 0.000", "Al 2.841 1.640 2.302", "Al -2.841 -1.640 -2.302", "Al 0.000 -3.281 2.302", "Al 2.841 -1.640 -2.302", "Al -2.841 1.640 2.302", "Al 0.000 3.281 -2.302", "Al 1.407 0.812 4.577", "Al -1.407 -0.812 -4.577", "Al 0.000 -1.625 4.577", "Al 1.407 -0.812 -4.577", "Al -1.407 0.812 4.577", "Al 0.000 1.625 -4.577", "Al -4.211 -0.806 2.288", "Al 2.803 3.243 -2.288", "Al -2.803 -3.243 2.288", "Al 4.211 0.806 -2.288", "Al -1.407 -4.049 -2.288"]}, "run_times": ["r²SCAN relaxation of the perfect crystal, in VASP (1 atoms): 258 s on 16 vCPUs (AMD EPYC).", "r²SCAN relaxation of a fault, with single points of it and of the perfect crystal, in VASP (16 atoms): 1,008 s on 32 vCPUs (AMD EPYC).", "a search of a guest's sites and forms on the learned potential PET-MAD (192 atoms): 86 s on 16 vCPUs (AMD EPYC).", "r²SCAN runs of the wide cell without a guest, in VASP, 2 runs (192 atoms): 2,548 to 6,340 s each on 32 vCPUs (AMD EPYC).", "r²SCAN relaxation and single point of a guest at one site, in VASP, 5 runs (192 atoms): 6,826 to 10,778 s each on 32 vCPUs (AMD EPYC).", "PBEsol search for the perfect crystal's volume, in VASP (1 atoms): 50 s on 16 vCPUs (AMD EPYC).", "PBEsol single points on r²SCAN's structures, in VASP, 4 runs (192 atoms): 2,344 to 4,013 s each on 32 vCPUs (AMD EPYC).", "RPBE search for the perfect crystal's volume, in VASP (1 atoms): 55 s on 16 vCPUs (AMD EPYC).", "RPBE single points on r²SCAN's structures, in VASP, 4 runs (192 atoms): 1,794 to 3,172 s each on 32 vCPUs (AMD EPYC)."]}